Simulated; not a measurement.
{"formula": "SrMg2Au2Ga2", "space_group": "R-3m", "property": "electric field gradients and quadrupole couplings", "method": {"name": "r²SCAN", "program": "dft", "known_error": "These runs use's own PAW data, which differ from the ground state's."}, "notes": ["The gradients are for atoms at rest. Vzz is the tensor's principal value of largest size. A coupling is the size of eQVzz/h, for the isotope's tabulated quadrupole moment Q (Stone, IAEA, INDC(NDS)-0833, 2021).", "Spin–orbit coupling is left out, which can move the gradients at and beside Au. In our tests it moved some heavy elements' by next to nothing, and Bi's in Bi₂Se₃ by over half."], "caution": "Some of these results are doubtful; see the notes after them.", "values": {"sites": {"Sr": {"Vzz_1e21_V_per_m2": -0.84, "asymmetry": 0.0, "isotope": "87Sr", "quadrupole_coupling_size_MHz": 6.17, "highest_NQR_line_MHz": 1.03}, "Mg": {"Vzz_1e21_V_per_m2": 0.24, "asymmetry": 0.0, "isotope": "25Mg", "quadrupole_coupling_size_MHz": 1.14, "highest_NQR_line_MHz": 0.343}, "Au": {"Vzz_1e21_V_per_m2": 17.1, "asymmetry": 0.0, "Vzz_axis": "along c (towards a neighbouring Mg)", "isotope": "197Au", "quadrupole_coupling_size_MHz": 226, "highest_NQR_line_MHz": 113}, "Ga": {"Vzz_1e21_V_per_m2": 11.5, "asymmetry": 0.0, "isotope": "69Ga", "quadrupole_coupling_size_MHz": 47.6, "highest_NQR_line_MHz": 23.8}}}, "structure": {"cell": {"a": 4.472, "c": 26.529}, "sites": [["Sr", "3a", 0, 0, 0], ["Mg", "6c", 0, 0, 0.1348], ["Au", "6c", 0, 0, 0.241], ["Ga", "6c", 0, 0, 0.4166]], "relaxed_in": "r²SCAN", "starting_structure": "a calculated one from the Alexandria database"}, "ground_state": {"method": "r²SCAN", "program": "dft", "energy_above_hull_meV_per_atom": 29, "magnetic_order": "none"}, "notes_on_the_results": {"notes": ["By Löwdin's projections in the DFT code, Au's d orbitals hold 9.65 electrons, and dxy + dx²−y² − (dxz + dyz)/2 − dz² is −0.05, with z along the axis of Vzz. These counts move charge from anions to cations, so they compare only between sites with like neighbours, and to about 0.03 electron. A positive imbalance makes Vzz more positive, but uneven p orbitals, which aren't counted, often outweigh it.", "The gradient at Au is less sure than the known error says. Those of linear gold(I) were 11 to 38% too small, and those of square-planar gold(III) up to 1.9 mm/s off, most of all where the measured one is near zero.", "At Sr, Mg and Ga, a coarser mesh of k-points may change the gradient by up to a quarter, or by 0.04 × 10²¹ V/m² where it is small."]}, "run_times": {"this_property": ["r²SCAN single point with electric field gradients (7 atoms, 2,916 k-points): 46 s on 4 vCPUs (Intel Xeon).", "r²SCAN single point with electric field gradients on a coarser k-mesh as a check (7 atoms, 1,372 k-points): 18 s on 4 vCPUs (Intel Xeon).", "r²SCAN single point (7 atoms, 722 k-points): 23 s on 4 vCPUs (AMD EPYC).", "Together these used 5.8 vCPU-minutes."]}}